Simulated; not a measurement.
{"formula": "Ni2CuZn", "space_group": "P4/mmm", "property": "electric field gradients and quadrupole couplings", "method": {"name": "r²SCAN", "program": "our DFT code", "known_error": "In our tests on 74 crystals, 83 quadrupole couplings of various elements lay typically 10% from the measured ones, and within 25% four times in five, though small ones can be far off."}, "notes": ["The gradients are for atoms at rest. Vzz is the tensor's principal value of largest size. A coupling is the size of eQVzz/h, for the isotope's tabulated quadrupole moment Q (Stone, IAEA, INDC(NDS)-0833, 2021).", "The gradient at Ni is less sure than the known error says. In our repeats of gradients over 0.3 × 10²¹ V/m² that passed our other checks, our DFT code's and VASP's sizes differed by over a quarter at 17 of 48 sites of Ni and 12 of 44 of Ir, against 4% of all others."], "caution": "Some of these results are doubtful; see the notes after them.", "values": {"sites": {"Ni": {"Vzz_1e21_V_per_m2": -1.91, "asymmetry": 0.53, "isotope": "61Ni", "quadrupole_coupling_size_MHz": 7.47, "highest_NQR_line_MHz": 3.91}, "Cu": {"Vzz_1e21_V_per_m2": -2.09, "asymmetry": 0.0, "Vzz_axis": "along c", "isotope": "63Cu", "quadrupole_coupling_size_MHz": 11.1, "highest_NQR_line_MHz": 5.55}, "Zn": {"Vzz_1e21_V_per_m2": -0.9, "asymmetry": 0.0, "isotope": "67Zn", "quadrupole_coupling_size_MHz": 2.66, "highest_NQR_line_MHz": 0.797}}}, "structure": {"cell": {"a": 3.622, "c": 3.418}, "sites": [["Ni", "2e", 0, 0.5, 0.5], ["Cu", "1a", 0, 0, 0], ["Zn", "1c", 0.5, 0.5, 0]], "relaxed_in": "r²SCAN", "starting_structure": "a calculated one from the Alexandria database"}, "ground_state": {"method": "r²SCAN", "program": "our DFT code", "energy_above_hull_meV_per_atom": 30, "magnetic_order": "none"}, "notes_on_the_results": {"notes": ["By Löwdin's projections, Cu's d orbitals hold 9.77 electrons, and dxy + dx²−y² − (dxz + dyz)/2 − dz² is +0.01, with z along the axis of Vzz. These counts move charge from anions to cations, so they compare only between sites with like neighbours, and to about 0.03 electron. A positive imbalance makes Vzz more positive, but uneven p orbitals, which aren't counted, often outweigh it.", "At Ni and Zn, a coarser mesh of k-points may change the gradient by up to a quarter, or by 0.04 × 10²¹ V/m² where it is small.", "The remaining notes are on the crystal's structure and ground state.", "Another structure of this formula, one from the Materials Project in space group Fm-3m, lies 8 meV per atom below the crystal."]}, "run_times": {"this_property": ["Our DFT code, r²SCAN single point with electric field gradients (4 atoms, 22,264 k-points): 26 s on 16 vCPUs (Intel Xeon).", "Our DFT code, r²SCAN single point with electric field gradients (4 atoms, 8,664 k-points): 57 s on 4 vCPUs (Intel Xeon).", "Our DFT code, r²SCAN single point (4 atoms, 4,536 k-points): 48 s on 4 vCPUs (Intel Xeon).", "Together these used 14 vCPU-minutes."]}}